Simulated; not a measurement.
{"formula": "NaCuTiS3", "space_group": "Pnma", "property": "band gap under pressure", "method": {"name": "r²SCAN, from cells of slightly less and more volume with the shape and atoms relaxed, at 0 K", "program": "dft", "known_error": "In our tests of r²SCAN on nine mostly stiff crystals without moments, the gap's dE/d ln V was on average 1.0 eV from the measured one and its dE/dP 7 meV per GPa, though a soft crystal's error per GPa can be many times that."}, "notes": ["The remaining notes are on the crystal's structure and ground state.", "r²SCAN puts Cu's and Ag's filled d levels too high, so such a compound's gap is typically 0.6 to 1.1 eV too narrow, and can close."], "caution": "Some of these results are doubtful; see the notes after them.", "values": {"gap_slope_with_pressure_meV_per_GPa": -21.7, "gap_slope_with_log_volume_eV": 0.91, "least_direct_gap_slope_with_log_volume_eV": 0.88, "hydrostatic_bulk_modulus_GPa": 42.0}, "structure": {"cell": {"a": 12.886, "b": 3.572, "c": 9.587}, "sites": [["Na", "4c", 0.234, 0.25, 0.0421], ["Cu", "4c", 0.4885, 0.25, 0.5947], ["Ti", "4c", 0.0116, 0.25, 0.3258], ["S", "4c", 0.0948, 0.25, 0.5653], ["S", "4c", 0.3665, 0.25, 0.761], ["S", "4c", 0.401, 0.25, 0.3728]], "relaxed_in": "r²SCAN", "starting_structure": "a calculated one from the Materials Project"}, "ground_state": {"method": "r²SCAN", "program": "dft", "energy_above_hull_meV_per_atom": 0, "band_gap_eV": 0.29, "magnetic_order": "none"}, "notes_on_the_results": {"notes": ["With 1% less and more volume (steps of 0.01 in ln V), and the shape and atoms relaxed, the pressure changes by +0.43 and −0.41 GPa, which is a bulk modulus of 42.0 GPa. Each 1% of volume changes a by 0.63%, b by 0.18% and c by 0.19%.", "The r²SCAN gap changes by −9 meV when squeezed and by +9 meV when stretched, so dE/d ln V is 0.91 eV and dE/dP is −21.7 meV per GPa.", "The least direct gap changes by −9 meV when squeezed and by +9 meV when stretched, so its dE/d ln V is 0.88 eV and its dE/dP is −20.9 meV per GPa.", "A slope of under 1 eV in the volume is within the method's error, so even its sign is unsure."]}, "run_times": {"this_property": ["r²SCAN relaxation in a fixed cell, 6 runs (24 atoms, 96 k-points): from 12 s (2 steps) to 64 s (6 steps) on 16 vCPUs, summing to 2.8 min.", "r²SCAN single point with band energies, 3 runs (24 atoms, 60 k-points, bands at 75 k-points): 10 to 30 s each on 16 vCPUs, summing to 68 s.", "Together these used 63 vCPU-minutes."]}}